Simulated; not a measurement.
{"material": "amorphous SiO₂/largely crystalline HfO₂ with an oxide layer of 75% W and 25% Ce", "family": "dipole layers between amorphous silica and largely crystalline hafnia", "design": {"dopant": "W", "codopant": "Ce", "share": 25}, "added_cations_1e14_per_cm2": {"Ce": 1.81, "W": 5.44}, "method": "Learned potentials made this structure. NEP89 quenched the two films, and PET-MAD relaxed them, and then, with every mass set to 25 u, melted the middle of the stack at 5000 K, held it at 3200 K for 4.5 ps, cooled it to 1400 K in 9 ps and then to 100 K, and relaxed it. r²SCAN at 500 eV (PAW, Γ point, dipole correction) then relaxed it for up to 12 steps, towards 0.12 eV/Å. Atoms tagged 0 stayed where the potentials put them, and those tagged 2 moved as one body. The undoped stacks' and crystalline oxides' values were calculated beforehand in the DFT code, with the same PAW files. A threshold shift is the vacuum step of a blank, which is the same stack with a layer of HfO₂, less this stack's.", "check_against_measurements": "This method missed its check: for six elements, differences between mean shifts were 0.32 V off, where 0.25 was allowed and predicting no change gives 0.44. That supports a large change's direction, and not its size. The other quantities are unchecked. No measured shift was compared for Ce. No measured shift was compared for W.", "limits": "There is no silicon channel, gate metal or fixed charge, and the layer was put at the interface by hand. The potentials have no explicit long-range electrostatics. PET-MAD's energies favour large dipoles more than r²SCAN's do, so it probably exaggerates differences between layers. The slab's free faces can set its gap. The melt's height is fixed by an assumed volume for each oxide, which the added thickness mostly repeats.", "note": "This is one small glass. Its step scatters from glass to glass by 0.6 to 1.2 V, depending on the layer, so only the mean of many is a prediction. A state's shares are as the DFT code divides it among the atoms, and another division would give other shares.", "zero_of_the_shifts": "The blank only adds HfO₂ to HfO₂, which should shift nothing, yet its vacuum step lies 0.26 ± 0.05 V from that of the stack with no layer, for an unknown cause. So the zero of these shifts is unsure by about that much, and those from the blank were mostly more negative than the measured ones.", "threshold_shift_of_all_cells_V": {"mean": -0.38, "standard_error": 0.066, "cells": 123, "mean_from_the_stack_with_no_layer": -0.108}, "r2SCAN": {"vacuum_step_hafnia_less_silica_eV": -1.712, "slab_gap_eV": 1.646, "highest_filled_state_shares": {"O": 0.96, "Si": 0.0, "Hf": 0.04, "Ce": 0.0, "W": 0.0}, "lowest_empty_state_shares": {"O": 0.04, "Si": 0.0, "Hf": 0.0, "Ce": 0.96, "W": 0.0}, "threshold_shift_V": -0.287, "largest_force_left_eV_per_angstrom": 0.103, "dopants": {"Ce": {"effective_coordination_number": 4.05, "oxygen_bond_angstrom": 2.208, "share_of_its_oxygens_on_Si": 0.08, "share_of_its_oxygens_on_Hf": 0.69}, "W": {"effective_coordination_number": 4.62, "oxygen_bond_angstrom": 1.843, "share_of_its_oxygens_on_Si": 0.14, "share_of_its_oxygens_on_Hf": 0.59}}, "Si_O_Si_bridges": 46, "oxygens_on_one_Si": 4, "O_O_bonds": 0}, "HSE06_on_that_structure": {"vacuum_step_hafnia_less_silica_eV": -1.826, "slab_gap_eV": 3.234}, "structure_from_the_learned_potentials": {"cell_angstrom": [10.5, 10.5, 30.0], "elements": "O O O O Si O O Si O O O Si O O Si O O Si O O O O O O O O O O Si O Si O Si O O Si O Si O O O O Si O Si O O Si O O Si Si Si O O Si O O O O O Si Si O Si Si O Si Si Si O O O O O O O O O O O Hf Hf O Hf Hf O O O O O O O O O O O O O Hf O Hf O Hf O O O Hf O O O O Hf O O O O O Hf O Hf O Hf Hf Hf Hf Hf Hf Hf Hf O O O Hf Hf O O Hf O O O Hf O Hf O O O Ce O W O O O O O W W O O O O W O O O Ce O O W O O O W O", "tags": "101111010100111100110011010010011000100010010101010101110000000101001001112111112221212111222121222222121211122211112212112111112122122222221112111111111111111111111111111111", "positions_angstrom": [[0.828, 10.488, 11.807], [8.316, 8.392, 5.224], [4.805, 2.36, 9.438], [2.265, 2.095, 12.242], [1.017, 1.534, 11.426], [7.045, 1.941, 13.925], [6.318, 6.711, 5.046], [3.382, 3.029, 12.933], [1.421, 1.264, 5.3], [5.989, 0.319, 10.393], [6.534, 1.057, 5.725], [5.37, 5.598, 5.737], [0.866, 9.809, 9.309], [4.067, 4.92, 9.31], [8.304, 8.318, 11.21], [1.305, 1.792, 9.827], [9.181, 1.003, 5.366], [1.27, 0.757, 8.597], [7.416, 9.405, 12.028], [10.136, 2.284, 11.823], [0.269, 9.429, 5.5], [5.67, 9.144, 5.532], [7.505, 6.95, 11.69], [3.597, 7.509, 8.979], [2.613, 5.385, 7.341], [6.307, 4.68, 10.418], [7.86, 4.992, 7.902], [8.038, 2.604, 7.082], [4.884, 3.857, 10.218], [3.978, 0.631, 5.5], [2.709, 4.539, 5.956], [8.325, 4.36, 11.886], [3.573, 8.621, 10.202], [3.137, 3.019, 6.254], [5.168, 0.045, 7.798], [8.206, 8.943, 8.125], [8.714, 6.038, 9.864], [0.126, 0.5, 5.883], [1.202, 4.577, 5.364], [2.591, 0.856, 7.67], [3.355, 2.88, 18.207], [9.595, 8.329, 7.546], [6.825, 8.054, 5.807], [4.291, 3.639, 11.726], [2.78, 1.459, 6.169], [3.588, 10.222, 9.753], [8.992, 4.563, 5.562], [7.603, 5.499, 10.979], [10.44, 6.802, 5.572], [5.285, 10.496, 13.0], [10.389, 5.257, 6.045], [0.783, 9.2, 10.83], [3.793, 6.082, 8.181], [9.946, 8.367, 11.278], [9.83, 3.844, 9.81], [5.887, 9.796, 11.663], [3.939, 5.173, 5.069], [8.042, 10.459, 7.559], [7.034, 8.044, 7.436], [0.086, 0.824, 7.496], [4.993, 6.322, 7.138], [9.786, 8.22, 5.931], [7.77, 4.099, 6.552], [8.027, 8.799, 9.682], [9.235, 4.966, 8.771], [4.859, 0.693, 9.291], [6.305, 4.276, 5.894], [5.329, 0.082, 6.175], [9.784, 3.819, 11.462], [7.97, 1.132, 6.447], [10.423, 5.112, 7.679], [2.166, 8.346, 10.992], [8.102, 8.692, 17.374], [9.691, 3.439, 21.305], [5.746, 7.044, 24.9], [9.118, 6.182, 18.613], [4.926, 3.383, 21.296], [7.468, 2.867, 19.711], [8.657, 8.382, 14.186], [4.656, 7.124, 21.251], [8.509, 1.792, 23.138], [1.789, 8.789, 24.526], [4.375, 0.04, 23.427], [1.279, 0.797, 16.558], [9.623, 3.542, 23.427], [3.452, 6.898, 19.071], [5.787, 5.287, 22.944], [5.35, 6.164, 18.853], [0.624, 4.915, 19.688], [9.818, 7.13, 21.325], [8.188, 7.038, 24.952], [2.937, 0.04, 24.951], [3.26, 5.29, 23.139], [2.342, 5.645, 17.775], [0.496, 7.042, 24.898], [3.354, 5.063, 19.994], [5.746, 3.54, 24.902], [0.539, 8.788, 22.941], [2.937, 3.54, 24.954], [1.788, 5.29, 24.526], [8.188, 0.039, 24.951], [7.041, 8.789, 24.528], [4.39, 8.825, 19.197], [1.789, 1.788, 24.527], [7.928, 0.837, 17.753], [0.537, 5.29, 22.94], [9.751, 10.468, 21.276], [0.636, 8.862, 20.809], [7.163, 8.268, 19.599], [3.26, 1.791, 23.138], [8.511, 8.789, 23.137], [8.508, 5.291, 23.136], [7.167, 6.755, 18.106], [7.141, 10.489, 20.69], [7.323, 5.545, 20.389], [7.932, 6.456, 16.152], [8.188, 3.541, 24.954], [5.787, 1.782, 22.944], [3.381, 1.188, 19.761], [0.536, 1.781, 22.942], [6.776, 2.503, 17.832], [0.868, 3.257, 17.687], [7.04, 1.788, 24.528], [5.679, 8.952, 20.757], [8.436, 9.969, 19.138], [9.304, 5.377, 20.548], [0.237, 1.722, 20.748], [5.413, 5.256, 20.742], [4.374, 3.541, 23.431], [10.004, 1.748, 16.957], [2.937, 7.04, 24.952], [5.788, 8.788, 22.944], [5.57, 8.141, 17.016], [9.625, 0.041, 23.425], [7.04, 5.29, 24.529], [3.26, 8.79, 23.137], [0.497, 3.542, 24.896], [4.375, 7.042, 23.428], [5.747, 0.041, 24.9], [0.496, 0.04, 24.898], [1.994, 2.651, 20.264], [6.314, 1.838, 20.886], [4.082, 10.15, 15.622], [9.625, 7.041, 23.425], [1.785, 0.082, 20.529], [4.139, 2.141, 14.079], [9.263, 4.61, 14.53], [2.918, 1.818, 16.252], [4.565, 0.214, 21.245], [8.675, 9.271, 15.639], [2.537, 4.151, 13.795], [0.335, 4.686, 12.392], [0.919, 5.798, 15.385], [6.448, 4.549, 14.644], [6.853, 4.58, 17.426], [2.013, 4.139, 18.827], [0.682, 4.467, 14.285], [3.414, 0.269, 17.989], [5.493, 1.835, 16.265], [5.359, 1.587, 19.16], [10.034, 1.241, 18.947], [4.149, 9.197, 17.154], [10.129, 8.899, 19.079], [8.442, 3.01, 16.472], [10.394, 8.517, 16.188], [0.342, 7.19, 17.604], [4.893, 8.556, 11.176], [0.619, 2.916, 15.178], [5.841, 0.952, 14.566], [1.757, 7.582, 19.806], [2.799, 8.044, 17.224], [6.874, 10.123, 15.276], [7.788, 4.702, 15.675], [9.435, 0.388, 15.482]]}, "structure_after_r2SCAN": {"cell_angstrom": [10.5, 10.5, 30.0], "elements": "O O O O Si O O Si O O O Si O O Si O O Si O O O O O O O O O O Si O Si O Si O O Si O Si O O O O Si O Si O O Si O O Si Si Si O O Si O O O O O Si Si O Si Si O Si Si Si O O O O O O O O O O O Hf Hf O Hf Hf O O O O O O O O O O O O O Hf O Hf O Hf O O O Hf O O O O Hf O O O O O Hf O Hf O Hf Hf Hf Hf Hf Hf Hf Hf O O O Hf Hf O O Hf O O O Hf O Hf O O O Ce O W O O O O O W W O O O O W O O O Ce O O W O O O W O", "tags": "101111010100111100110011010010011000100010010101010101110000000101001001112111112221212111222121222222121211122211112212112111112122122222221112111111111111111111111111111111", "positions_angstrom": [[0.897, 10.516, 11.811], [8.316, 8.392, 5.224], [4.902, 2.376, 9.358], [2.363, 2.133, 12.203], [1.085, 1.561, 11.428], [7.185, 2.067, 13.48], [6.318, 6.711, 5.046], [3.497, 3.113, 12.793], [1.421, 1.264, 5.3], [6.077, 0.324, 10.316], [6.534, 1.057, 5.725], [5.37, 5.598, 5.737], [0.904, 9.812, 9.312], [4.128, 4.922, 9.273], [8.366, 8.324, 11.211], [1.322, 1.802, 9.821], [9.181, 1.003, 5.366], [1.27, 0.757, 8.597], [7.462, 9.415, 12.009], [10.229, 2.336, 11.858], [0.269, 9.429, 5.5], [5.67, 9.144, 5.532], [7.583, 6.952, 11.713], [3.598, 7.512, 8.976], [2.613, 5.385, 7.341], [6.413, 4.697, 10.346], [7.86, 4.992, 7.902], [8.038, 2.604, 7.082], [5.004, 3.87, 10.118], [3.978, 0.631, 5.5], [2.709, 4.539, 5.956], [8.407, 4.374, 11.872], [3.617, 8.64, 10.184], [3.137, 3.019, 6.254], [5.168, 0.045, 7.798], [8.206, 8.943, 8.125], [8.784, 6.055, 9.865], [0.126, 0.5, 5.883], [1.202, 4.577, 5.364], [2.591, 0.856, 7.67], [3.814, 3.106, 17.956], [9.595, 8.329, 7.546], [6.825, 8.054, 5.807], [4.422, 3.659, 11.61], [2.78, 1.459, 6.169], [3.636, 10.255, 9.772], [8.992, 4.563, 5.562], [7.676, 5.512, 10.979], [10.44, 6.802, 5.572], [5.336, 10.574, 12.871], [10.389, 5.257, 6.045], [0.84, 9.221, 10.838], [3.793, 6.082, 8.181], [10.003, 8.387, 11.262], [9.798, 3.794, 9.761], [5.954, 9.807, 11.578], [3.939, 5.173, 5.069], [8.042, 10.459, 7.559], [7.034, 8.044, 7.436], [0.086, 0.824, 7.496], [4.993, 6.322, 7.138], [9.786, 8.22, 5.931], [7.77, 4.099, 6.552], [8.054, 8.777, 9.683], [9.235, 4.966, 8.771], [4.906, 0.71, 9.267], [6.305, 4.276, 5.894], [5.329, 0.082, 6.175], [9.848, 3.835, 11.4], [7.97, 1.132, 6.447], [10.423, 5.112, 7.679], [2.227, 8.376, 11.004], [8.556, 8.877, 17.069], [10.072, 3.64, 20.959], [6.15, 7.239, 24.554], [9.505, 6.379, 18.252], [5.3, 3.562, 20.932], [7.836, 3.08, 19.383], [9.023, 8.574, 13.943], [5.063, 7.316, 20.919], [8.913, 1.988, 22.792], [2.193, 8.985, 24.18], [4.779, 0.236, 23.081], [1.597, 0.973, 16.217], [10.026, 3.738, 23.081], [3.831, 7.098, 18.747], [6.191, 5.482, 22.598], [5.728, 6.399, 18.536], [1.001, 5.107, 19.341], [10.208, 7.33, 20.975], [8.592, 7.234, 24.606], [3.34, 0.235, 24.605], [3.664, 5.486, 22.792], [2.729, 5.841, 17.457], [0.899, 7.238, 24.552], [3.736, 5.27, 19.686], [6.15, 3.735, 24.556], [0.942, 8.984, 22.595], [3.34, 3.735, 24.608], [2.192, 5.485, 24.18], [8.591, 0.235, 24.604], [7.445, 8.984, 24.181], [4.754, 9.042, 18.906], [2.193, 1.983, 24.18], [8.315, 0.999, 17.402], [0.941, 5.486, 22.594], [10.129, 10.66, 20.916], [1.05, 9.069, 20.482], [7.569, 8.495, 19.28], [3.663, 1.987, 22.792], [8.915, 8.985, 22.791], [8.912, 5.486, 22.79], [7.548, 6.98, 17.832], [7.54, 10.692, 20.373], [7.712, 5.782, 20.031], [8.094, 6.667, 15.838], [8.591, 3.737, 24.608], [6.191, 1.977, 22.598], [3.773, 1.425, 19.5], [0.94, 1.977, 22.596], [7.13, 2.659, 17.518], [1.348, 3.396, 17.357], [7.443, 1.984, 24.182], [6.079, 9.153, 20.434], [8.871, 10.206, 18.85], [9.694, 5.585, 20.198], [0.62, 1.93, 20.415], [5.811, 5.45, 20.399], [4.778, 3.737, 23.084], [10.334, 1.974, 16.6], [3.34, 7.235, 24.606], [6.191, 8.983, 22.598], [5.968, 8.469, 16.759], [10.029, 0.236, 23.079], [7.443, 5.485, 24.182], [3.663, 8.986, 22.791], [0.9, 3.737, 24.55], [4.778, 7.237, 23.081], [6.151, 0.237, 24.554], [0.899, 0.236, 24.552], [2.365, 2.873, 19.968], [6.713, 2.027, 20.556], [4.404, 10.398, 15.384], [10.029, 7.236, 23.079], [2.171, 0.305, 20.235], [4.318, 2.29, 13.936], [9.482, 4.87, 14.292], [3.21, 2.053, 16.04], [4.966, 0.41, 20.93], [8.973, 9.547, 15.337], [2.716, 4.313, 13.586], [0.471, 4.781, 12.162], [1.159, 6.033, 15.12], [6.66, 4.7, 14.35], [7.112, 4.729, 17.137], [2.421, 4.35, 18.53], [0.871, 4.681, 14.045], [3.686, 0.482, 17.744], [5.843, 2.026, 15.978], [5.765, 1.703, 18.834], [10.399, 1.451, 18.614], [4.497, 9.439, 16.903], [10.549, 9.1, 18.751], [8.759, 3.232, 16.181], [10.78, 8.804, 15.865], [0.71, 7.469, 17.227], [4.967, 8.56, 11.119], [0.777, 3.132, 14.929], [6.062, 1.111, 14.296], [2.163, 7.785, 19.506], [3.2, 8.22, 16.901], [7.204, 10.328, 14.969], [7.978, 4.905, 15.402], [9.775, 0.638, 15.109]]}, "run_times": ["melt and quench of 2 cells with the learned potential PET-MAD, 64 runs (174 atoms): 2,205 to 5,605 s each on 4 vCPUs (AMD EPYC, Intel Xeon).", "r²SCAN relaxation, 128 runs (174 atoms): 479 to 16,549 s each on 16 vCPUs (AMD EPYC, Intel Xeon).", "HSE06 single point, 4 runs (174 atoms): 662 to 1,140 s each on 16 vCPUs (AMD EPYC, Intel Xeon)."]}